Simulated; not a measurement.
{"formula": "La2Rh4PtB4", "space_group": "Fmmm", "property": "optical response and colour of a metal", "method": {"name": "r²SCAN", "program": "dft", "known_error": "In our tests on 21 metals, its reflectance near 633 nm missed the measured one by 4 percentage points in the median, but by 19 to 28 in copper, TiN and AuAl₂, and in an earlier test by 38 in VN."}, "notes": ["The spectrum is that of independent particles, without local fields or spin–orbit coupling. The free electrons' damping isn't calculated, but taken as 0.1 eV. The transitions between bands are smeared by 0.1 eV, and their lifetimes, which would smooth peaks and dips, are left out.", "A reflectance is a flat surface's at normal incidence, and the colour is that of its mirror reflection in daylight. They and ε are means over polarisations. The film is free-standing and has that mean ε, and the sunlight is AM1.5G. The sphere is far smaller than the wavelength, and a value for a range is a mean over photon energy.", "r²SCAN misplaces the f levels of La, so the transitions from or to them are unreliable.", "The lowest plasmon is taken as the first energy at which ε₁ rises through zero with an ε₂ under 2, or under 5 if that zero is sharp. The strongest peak of energy loss can lie far higher. Over 8 eV ε₁ often grazes zero, so the plasmon can be many eV wide, and another zero could have counted. Its energy hasn't been tested against measurement."], "values": {"unscreened_plasma_energy_of_free_electrons_eV": 2.9, "least_unscreened_plasma_energy_over_polarisations_eV": 2.36, "polarisation_of_plasmon_and_onset": "along b", "lowest_plasmon_eV": 12.93, "interband_onset_eV": null, "reflectance_percent": {"450 nm": 40, "550 nm": 48, "633 nm": 53, "650 nm": 54}, "permittivity_at_633_nm": {"ε1": 1.2, "ε2": 18}, "interband_ε2": {"0.5 eV": 38, "0.75 eV": 25, "1 eV": 24, "1.25 eV": 27, "1.5 eV": 22, "2 eV": 17, "3 eV": 11, "5 eV": 9.5}, "colour_CIELAB": {"L*": 75, "a*": 2, "b*": 8, "C*": 8}, "sunlight_absorbed_by_an_opaque_piece_percent": 48, "daylight_through_a_10_nm_film_percent": 28, "width_of_hyperbolic_range_eV": 0.0, "absorption_of_a_small_sphere_in_water_um2_per_um3": {"400 to 700 nm": 17, "700 to 1350 nm": 4.8}, "mean_interband_ε2_from_800_to_2500_nm": 26}, "structure": {"cell": {"a": 5.545, "b": 10.182, "c": 11.281}, "sites": [["La", "8i", 0, 0, 0.3546], ["Rh", "8e", 0.25, 0.25, 0], ["Rh", "8f", 0.25, 0.25, 0.25], ["Pt", "4a", 0, 0, 0], ["B", "16m", 0, 0.1642, 0.13]], "relaxed_in": "r²SCAN", "starting_structure": "a calculated one from the Open Quantum Materials Database"}, "ground_state": {"method": "r²SCAN", "program": "dft", "energy_above_hull_meV_per_atom": 47, "magnetic_order": "none"}, "notes_on_the_results": {"notes": ["The free electrons' plasma energy is 2.90 eV (2.5 along a, 3.7 along b and 2.4 along c). The plasmon is given for light polarised along b, where the crystal conducts best. That polarisation's ε₁ first rises through zero at 1.07 eV, but with an ε₂ of 33 that is too damped to count as a plasmon. The lowest zero that is sharp, or has little loss, is the plasmon at 12.93 eV.", "For light polarised along b, the ε₂ of the transitions between bands is already over 1 at 0.3 eV, the lowest energy that is looked at, so no onset is given. A clear window, in which it stays under 1 just above the plasmon, is looked for only where the plasmon lies under 5 eV.", "At 633 nm, by axis, ε is 0.32 + 18i along a, −4.2 + 13i along b and 7.4 + 23i along c. Depending on the polarisation, it reflects 52% along a, 54% along b and 52% along c, a contrast of 2 points.", "The absorption of a small sphere of it in water has no strong, clear peak between 0.5 and 5 eV, but rises to 44 μm² per μm³ by 5 eV. The sphere's plasmon needs ε₁ near −3.5 and a small ε₂.", "From 1.09 eV to 2.35 eV, ε₁ is negative for one polarisation and positive for another, and that is the widest of several such stretches. But to count as hyperbolic it has to be larger in size than ε₂ in both, and no such range is 0.05 eV wide. Within that stretch it comes nearest at 1.40 eV, where ε is 10 + 22i along a, −12 + 20i along b and 18 + 29i along c."]}, "run_times": {"this_property": ["r²SCAN single point with independent-particle optics (11 atoms, 8×8×8 k-mesh, 161 bands, k·p interpolation between the k-points): 3.0 min on 4 vCPUs (Intel Xeon)."]}}